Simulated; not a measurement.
{"material": "P6₃/mmc V₂GaC(0001) on Fm-3m VN(100)", "family": "joints between two conductors", "design": {"substrate": "VN", "film": "V2GaC", "fit": 1}, "method": "One abrupt interface between two stoichiometric slabs in vacuum, at 0 K, with the film strained to the substrate. Indices are on the axes of each space group's standard setting. Each crystal was relaxed beforehand in r²SCAN+rVV10 in VASP. The learned potential PET-MAD ranked its faces and endings, and with D3 chose the arrangement, and but for magnetic metals and some other magnets set the film's thinning and inner displacements and each slab's far face, which DFT holds as they are. r²SCAN+rVV10 in our DFT code (PAW, 480 eV, dipole correction) relaxed up to 6 Å on each side of the interface, and the same atoms of each slab alone, for up to three pairs of endings. The values are those of the pair with the highest work of separation less the cost of its two cuts, which is the potential's less what the bare slabs gain in DFT.", "check_against_measurements": {"summary": "The works were compared with published values for 30 pairs. The 6 pairs of solid elements, whose values rest on estimated surface energies, were 0.27 J/m² off (root mean square), but the 24 of a metal on a carbide, nitride or boride, mostly measured as liquid drops and then raised by 28% (the median by which the solid metals' calculated surface energies exceed their liquids' measured surface tensions), were 1.3 J/m² too high on average, and their differences hardly beat predicting none (1.15 against 1.26 J/m²). The work functions of 41 faces, nearly all of elements, were 0.31 eV off, and 0.11 eV too low on average. Works between other compounds, and the distance, are unchecked. About a fifth of the library was added after this comparison: most of its magnets, ordered alloys and semimetals, every crystal of over 24 atoms, and those with Pr, Nd or a noble gas.", "properties": {"work of separation": {"bar": "missed, with an error in a change of 1.18 J/m², against a bar of 0.45 and 1.44 for predicting no change", "least_change_taken_as_resolved": "1.45 J/m²"}, "contact potential": {"bar": "missed, with an error in a change of 0.41 eV, against a bar of 0.30 and 0.82 for predicting no change", "least_change_taken_as_resolved": "0.45 eV"}}}, "warnings": ["VN is taken to have no magnetic order, and so has no spin here, whether or not r²SCAN would give it a moment.", "Nothing tests how far the two crystals would react in time, or whether this interface could be grown. Other faces, endings or oxygen contents can give very different values."], "substrate": {"formula": "VN", "space_group": "Fm-3m", "lattice_lengths_A": [4.099, 4.099, 4.099], "face": "(100)", "cells_in_the_ending": 1, "outer_planes_before_relaxing": "VN, VN at 2.0 Å", "on_the_relaxed_bare_face": "each element's outermost atom lies at a depth of 0.0 Å for N and 0.3 Å for V", "bare_work_function_eV": 3.76}, "film": {"formula": "V2GaC", "space_group": "P6_3/mmc", "lattice_lengths_A": [2.912, 2.912, 12.758], "face": "(0001)", "cells_in_the_ending": 1, "outer_planes_before_relaxing": "V, C at 1.1 Å, V at 2.2 Å", "on_the_relaxed_bare_face": "each element's outermost atom lies at a depth of 0.0 Å for V, 1.0 Å for C and 4.2 Å for Ga", "note": "The lattice lengths are the unstrained crystal's, and the bare levels the strained film's.", "bare_work_function_eV": 4.87}, "fit": "8 cells of V₂GaC(0001) on 7 of VN(100), with [11-20] along [011], in 58.8 Å² and 148 atoms; the film is strained by +0.6% and −0.5% in the plane and +0.0% along its normal", "values": {"work_of_separation_J_per_m2": 3.84, "shortest_distance_across_A": 1.97, "contact_potential_eV": 1.1}, "standard_errors": {}, "definitions": {"work_of_separation_J_per_m2": "The energy to part the interface into two relaxed slabs, with the film still strained.", "shortest_distance_across_A": "The shortest distance between an atom of the substrate and one of the film.", "contact_potential_eV": "The film's work function less the substrate's, on the bare faces that join."}, "search": ["the learned potential PET-MAD, with D3's dispersion, relaxed 32 placings of 2 pairs of endings, and has a work of separation of 4.58 J/m² for this one", "VN ends, before relaxing and in one cell of its face, in VN, VN at 2.0 Å", "V₂GaC ends, before relaxing and in one cell of its face, in V, C at 1.1 Å, V at 2.2 Å"], "other_endings": [], "bonding": "shortest distance across 1.97 Å (V–N, the film's atom first); contacts within 1.17 times their covalent radii and 0.7 Å of both atoms' shortest: V–N 22.1 per nm² at 1.97–2.36 Å, V–V 13.6 per nm² at 2.40–2.72 Å", "structure": {"cell_A": [[2.899, 0.0, 0.0], [0.0, 20.291, 0.0], [0.0, 0.0, 38.4]], "symbols": "V N V N V N V N V N V N V N V N V N V N V N V N V N V N V N V N V N V N V N V N V N V N V N V N V N V N V N V N V N V N V N V N V N V N V N V N V N V N V N V N V N V N Ga V C V Ga V C V Ga V C V Ga V C V Ga V C V Ga V C V Ga V C V Ga V C V Ga V C V Ga V C V Ga V C V Ga V C V Ga V C V Ga V C V Ga V C V Ga V C V", "substrate_atoms": 84, "positions_from_the_learned_potential_A": [[1.45, 1.45, 7.92], [0.0, 2.9, 7.67], [0.0, 20.29, 9.72], [1.45, 1.45, 9.83], [1.45, 1.45, 11.87], [0.0, 0.0, 11.87], [0.0, 20.01, 13.8], [1.46, 1.2, 13.95], [1.45, 1.25, 16.08], [0.01, 20.08, 15.88], [2.9, 20.15, 17.82], [1.45, 1.27, 18.32], [1.45, 4.35, 7.92], [0.0, 5.8, 7.67], [0.0, 2.9, 9.72], [1.45, 4.35, 9.83], [1.45, 4.35, 11.87], [-0.0, 2.9, 11.87], [0.01, 2.56, 13.77], [1.46, 4.1, 13.89], [1.46, 4.17, 15.93], [0.01, 2.69, 15.85], [2.9, 2.7, 17.8], [1.45, 4.07, 18.0], [1.45, 7.25, 7.92], [0.0, 8.7, 7.67], [0.0, 5.79, 9.72], [1.45, 7.24, 9.83], [1.45, 7.25, 11.87], [-0.0, 5.8, 11.87], [0.0, 5.53, 13.79], [1.46, 7.01, 13.94], [1.46, 7.05, 16.07], [0.01, 5.61, 15.85], [0.0, 5.42, 17.79], [1.45, 6.9, 18.24], [1.45, 10.15, 7.92], [0.0, 11.6, 7.67], [0.0, 8.69, 9.72], [1.45, 10.14, 9.83], [1.45, 10.15, 11.87], [-0.0, 8.7, 11.87], [0.01, 8.37, 13.78], [1.46, 9.92, 13.9], [1.45, 10.02, 15.92], [0.01, 8.5, 15.86], [0.0, 8.32, 17.82], [1.45, 9.74, 17.99], [1.45, 13.05, 7.92], [0.0, 14.5, 7.67], [0.0, 11.59, 9.72], [1.45, 13.04, 9.83], [1.45, 13.04, 11.87], [-0.0, 11.6, 11.87], [0.0, 11.38, 13.86], [1.46, 12.82, 13.97], [1.45, 12.85, 16.29], [0.0, 11.46, 15.94], [0.01, 11.12, 17.88], [1.45, 12.83, 18.46], [1.45, 15.94, 7.92], [0.0, 17.4, 7.67], [0.0, 14.49, 9.72], [1.45, 15.94, 9.83], [1.45, 15.94, 11.87], [-0.0, 14.49, 11.87], [0.01, 14.17, 13.8], [1.46, 15.68, 13.98], [1.45, 15.75, 16.04], [0.01, 14.26, 16.03], [2.9, 14.47, 18.02], [1.45, 15.86, 18.78], [1.45, 18.84, 7.92], [0.0, 0.0, 7.67], [0.0, 17.39, 9.72], [1.45, 18.84, 9.83], [1.45, 18.84, 11.87], [-0.0, 17.39, 11.87], [0.01, 17.07, 13.79], [1.46, 18.59, 13.91], [1.45, 18.62, 15.98], [0.0, 17.19, 15.9], [2.9, 17.23, 17.86], [1.45, 18.7, 18.04], [0.0, 3.27, 30.73], [1.45, 4.11, 28.64], [2.9, 4.96, 27.54], [2.9, 3.27, 26.44], [1.45, 4.13, 24.29], [0.0, 3.25, 22.14], [2.9, 5.0, 21.06], [1.45, 4.11, 19.98], [1.45, 0.73, 30.73], [0.0, 1.57, 28.64], [1.45, 2.42, 27.54], [1.45, 0.73, 26.44], [2.89, 1.58, 24.3], [1.45, 0.68, 22.16], [1.45, 2.39, 21.06], [2.9, 1.46, 19.96], [0.0, 18.49, 30.73], [1.45, 19.33, 28.64], [2.9, 20.18, 27.54], [2.9, 18.49, 26.44], [1.45, 19.35, 24.34], [2.9, 18.45, 22.27], [2.9, 20.07, 21.09], [1.45, 19.12, 20.0], [1.45, 15.95, 30.73], [0.0, 16.79, 28.64], [1.45, 17.64, 27.54], [1.45, 15.95, 26.44], [2.9, 16.84, 24.41], [1.45, 15.95, 22.44], [1.45, 17.56, 21.23], [2.9, 16.58, 20.21], [0.0, 13.41, 30.73], [1.45, 14.26, 28.64], [2.9, 15.1, 27.54], [2.9, 13.41, 26.44], [1.45, 14.25, 24.44], [0.0, 13.42, 22.41], [2.9, 15.06, 21.39], [1.45, 14.28, 20.2], [1.45, 10.88, 30.73], [0.0, 11.72, 28.64], [1.45, 12.57, 27.54], [1.45, 10.88, 26.44], [2.9, 11.69, 24.39], [1.45, 10.9, 22.28], [1.45, 12.61, 21.33], [0.0, 11.99, 20.1], [0.0, 8.34, 30.73], [1.45, 9.18, 28.64], [2.9, 10.03, 27.54], [2.9, 8.34, 26.44], [1.45, 9.17, 24.33], [0.0, 8.41, 22.16], [0.0, 10.17, 21.13], [1.45, 9.43, 19.97], [1.45, 5.81, 30.73], [0.0, 6.65, 28.64], [1.45, 7.49, 27.54], [1.45, 5.8, 26.44], [2.89, 6.67, 24.29], [1.45, 5.86, 22.12], [1.45, 7.62, 21.05], [0.0, 6.79, 19.92]], "relaxed_positions_A": [[1.45, 1.45, 7.92], [0.0, 2.9, 7.67], [0.0, 20.29, 9.72], [1.45, 1.45, 9.83], [1.45, 1.45, 11.87], [0.0, 0.0, 11.87], [0.01, 20.34, 13.82], [1.46, 1.45, 13.97], [1.45, 1.41, 16.1], [0.0, 20.28, 15.9], [2.9, 20.38, 17.84], [1.45, 1.48, 18.37], [1.45, 4.35, 7.92], [0.0, 5.8, 7.67], [0.0, 2.9, 9.72], [1.45, 4.35, 9.83], [1.45, 4.35, 11.87], [0.0, 2.9, 11.87], [0.01, 2.86, 13.82], [1.46, 4.33, 13.92], [1.45, 4.35, 15.97], [0.0, 2.87, 15.92], [2.9, 2.99, 17.87], [1.45, 4.34, 18.06], [1.45, 7.25, 7.92], [0.0, 8.7, 7.67], [0.0, 5.79, 9.72], [1.45, 7.24, 9.83], [1.45, 7.25, 11.87], [0.0, 5.8, 11.87], [0.01, 5.8, 13.82], [1.45, 7.24, 13.95], [1.45, 7.24, 16.09], [0.0, 5.81, 15.89], [0.0, 5.67, 17.83], [1.45, 7.14, 18.3], [1.45, 10.15, 7.92], [0.0, 11.6, 7.67], [0.0, 8.69, 9.72], [1.45, 10.14, 9.83], [1.45, 10.15, 11.87], [0.0, 8.7, 11.87], [0.0, 8.64, 13.84], [1.45, 10.15, 13.92], [1.45, 10.2, 15.95], [0.0, 8.69, 15.9], [0.0, 8.6, 17.86], [1.45, 10.01, 18.04], [1.45, 13.05, 7.92], [0.0, 14.5, 7.67], [0.0, 11.59, 9.72], [1.45, 13.04, 9.83], [1.45, 13.04, 11.87], [0.0, 11.6, 11.87], [0.0, 11.64, 13.87], [1.45, 13.05, 13.99], [1.45, 13.04, 16.29], [0.0, 11.64, 15.95], [0.0, 11.39, 17.92], [1.45, 13.04, 18.51], [1.45, 15.94, 7.92], [0.0, 17.4, 7.67], [0.0, 14.49, 9.72], [1.45, 15.94, 9.83], [1.45, 15.94, 11.87], [0.0, 14.49, 11.87], [-0.0, 14.45, 13.84], [1.45, 15.91, 13.99], [1.45, 15.92, 16.04], [0.0, 14.47, 16.06], [2.9, 14.59, 18.05], [1.45, 16.1, 18.81], [1.45, 18.84, 7.92], [0.0, 0.0, 7.67], [0.0, 17.39, 9.72], [1.45, 18.84, 9.83], [1.45, 18.84, 11.87], [0.0, 17.39, 11.87], [0.0, 17.38, 13.87], [1.45, 18.84, 13.92], [1.45, 18.81, 15.99], [0.0, 17.36, 15.94], [2.9, 17.48, 17.9], [1.45, 18.93, 18.07], [0.01, 3.52, 30.76], [1.46, 4.36, 28.68], [2.9, 5.21, 27.58], [2.9, 3.52, 26.48], [1.45, 4.4, 24.34], [0.0, 3.51, 22.21], [2.9, 5.24, 21.1], [1.45, 4.34, 20.03], [1.46, 0.99, 30.76], [0.01, 1.83, 28.68], [1.45, 2.68, 27.58], [1.45, 0.98, 26.48], [2.9, 1.83, 24.34], [1.45, 0.93, 22.2], [1.45, 2.66, 21.11], [2.9, 1.73, 20.01], [0.01, 18.74, 30.76], [1.46, 19.58, 28.68], [2.9, 20.43, 27.58], [2.9, 18.74, 26.48], [1.45, 19.62, 24.38], [2.9, 18.71, 22.3], [2.9, 20.32, 21.13], [1.45, 19.4, 20.01], [1.46, 16.2, 30.76], [0.01, 17.05, 28.68], [1.45, 17.89, 27.58], [1.45, 16.2, 26.48], [2.9, 17.1, 24.45], [1.45, 16.21, 22.46], [1.45, 17.82, 21.24], [2.9, 16.81, 20.24], [0.01, 13.67, 30.76], [1.46, 14.51, 28.68], [2.9, 15.36, 27.58], [2.9, 13.67, 26.48], [1.45, 14.52, 24.48], [0.0, 13.67, 22.47], [2.9, 15.31, 21.43], [1.45, 14.52, 20.24], [1.46, 11.13, 30.76], [0.01, 11.97, 28.68], [1.45, 12.82, 27.58], [1.45, 11.13, 26.48], [2.9, 11.94, 24.44], [1.45, 11.15, 22.34], [1.45, 12.86, 21.39], [0.01, 12.22, 20.18], [0.01, 8.6, 30.76], [1.46, 9.44, 28.68], [2.9, 10.28, 27.58], [2.9, 8.59, 26.48], [1.45, 9.42, 24.38], [0.0, 8.67, 22.22], [0.0, 10.41, 21.18], [1.45, 9.67, 20.01], [1.46, 6.06, 30.76], [0.01, 6.9, 28.68], [1.45, 7.75, 27.58], [1.45, 6.06, 26.48], [2.9, 6.92, 24.34], [1.45, 6.11, 22.17], [1.45, 7.89, 21.09], [0.0, 7.04, 19.96]], "largest_force_eV_per_A": 0.072}, "run_times": ["structure search with the learned potential PET-MAD and D3 (148 atoms): 214 s on 16 vCPUs (AMD EPYC).", "r²SCAN+rVV10 relaxation of a slab in our DFT code, 3 runs (64 to 148 atoms): 47 to 1,988 s each on 16 vCPUs (AMD EPYC).", "r²SCAN+rVV10 single point of a slab in our DFT code, 3 runs (64 to 148 atoms): 31 to 289 s each on 16 vCPUs (AMD EPYC)."]}